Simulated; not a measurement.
{"formula": "Mg4PdSn2", "space_group": "Cmmm", "property": "orbital make-up of the electronic states", "method": {"name": "r²SCAN, with Löwdin's projections of the states", "program": "our DFT code", "known_error": "In our tests on 61 crystals, our DFT code and VASP agreed within 0.05 eV on a centre and 1 point on a share nine times in ten, but another choice of orbitals often changes a share by 10 to 60% of itself, and typically moves a centre by 0.1 eV, or by 0.3 for an early metal's d and 0.7 for a metal's p."}, "notes": ["Our DFT code projects the states on free atoms' orbitals, made orthogonal by Löwdin's method, and our own script averages over energy, so counts and shares are approximate.", "A shell's centre is the mean energy of the middle 80% of its filled states, over all its element's atoms, and its marks are the means around their 10% and 90% points. Its count includes its share of the bonds, so a formally empty shell has one too.", "Energies are from the Fermi level, and states are counted down to −12 eV, or −17 for Sn 5s and Sn 5p. A shell may have gaps between its marks, so its centre is a mean and needn't be a level. Weight in a distant band can pull a mark far out, and the centre too.", "Densities of states are of both spins, and are converged to about 5%, except beside narrow peaks and in dips. Those at the Fermi level are averaged over about 0.1 eV, so beside a steep edge they take in its tail.", "The rest of the states lies in shells that aren't named, such as most elements' outer s, or in no orbital, as between the atoms. Most metals' empty p shells aren't projected on, so their neighbours' counts and shares take in part of that weight.", "These states are calculated without spin–orbit coupling, which would split Sn 5p."], "structure": {"cell": {"a": 8.134, "b": 8.368, "c": 4.455}, "sites": [["Mg", "4e", 0.25, 0.25, 0], ["Mg", "4j", 0, 0.2105, 0.5], ["Pd", "2a", 0, 0, 0], ["Sn", "4h", 0.2851, 0, 0.5]], "relaxed_in": "r²SCAN", "starting_structure": "a calculated one from the Alexandria database"}, "values": {"filled_shells": {"Pd 4d": {"electrons_per_atom": 9.5, "centre_eV": -3.26, "lower_mark_eV": -4.1, "upper_mark_eV": -2.3}, "Sn 5s": {"electrons_per_atom": 1.8, "centre_eV": -7.33, "lower_mark_eV": -9.1, "upper_mark_eV": -2.5}, "Sn 5p": {"electrons_per_atom": 3.7, "centre_eV": -2.67, "lower_mark_eV": -5.3, "upper_mark_eV": -0.5}}, "states_at_the_fermi_level_per_eV_per_atom": 0.31, "mean_states_per_eV_per_atom_in_ranges_from_the_fermi_level": {"−1.5 to 0 eV": 0.39, "−0.3 to 0 eV": 0.33, "0 to 0.3 eV": 0.3, "0 to 1.5 eV": 0.31}, "shares_at_the_fermi_level_percent": {"Sn 5p": 57, "Pd 4d": 8, "Sn 5s": 4, "the rest": 30}, "states_at_the_fermi_level_per_eV_per_atom_of_its_element": {"Pd 4d": 0.18, "Sn 5s": 0.039, "Sn 5p": 0.61}}, "ground_state": {"method": "r²SCAN", "program": "our DFT code", "energy_above_hull_meV_per_atom": 138, "magnetic_order": "none"}, "notes_on_the_results": {"notes": ["Within 1.5 eV of the Fermi level the density of states, per eV and atom and averaged over about 0.1 eV, is highest (0.48) at −0.85 eV. Within 1.5 eV of the Fermi level it is lowest (0.25) at +1.20 eV."]}, "run_times": {"this_property": ["Our DFT code, r²SCAN single point with density of states (7 atoms, 288 k-points, 1,815-point k-mesh for the density of states): 15 s on 16 vCPUs (Intel Xeon)."]}}